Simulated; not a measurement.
{"formula": "Mn3Sn", "space_group": "P6_3/mmc", "property": "dilute substitutional solute", "of": {"solute": "As"}, "method": {"name": "r²SCAN supercell, relaxed in a fixed cell and corrected for its strain", "program": "dft", "known_error": "In pure non-magnetic metals, plain r²SCAN missed 22 measured heats of solution by 0.13 eV on average and up to 0.5, 32 changes of volume by 0.6 Å³ and up to 3.8, with transition metals' the worst, and 18 bindings with a vacancy by 0.07 eV and up to 0.2, and all three heats at saturation were 0.3 to 0.7 eV too high; no compound was checked; no magnet was checked in this functional."}, "notes": ["One atom of As took the place of one of Sn or Mn in an antiferromagnetic supercell of 64 atoms that repeats every 10.9 Å, and the atoms were relaxed in the fixed cell. Each of six unlike sites was calculated.", "No site between the atoms was calculated. Each relaxation kept its starting symmetry, so a lower form with less would have been missed. Zero-point motion and the entropy of vibrations are left out.", "The values leave out spin–orbit coupling.", "The remaining notes are on the crystal's structure and ground state.", "A real form can lie above another if it is made at high pressure or temperature. DFT can also misrank two forms, as r²SCAN puts rutile above anatase, and hcp Co above bcc.", "r²SCAN can give a metal moments that are too large, or that the real one lacks, and can choose the wrong order.", "r²SCAN's large moments on Mn made several metals' volumes over 5% too large in our tests."], "caution": "The crystal's structure or ground state is in some doubt; see the notes after the results.", "structure": {"cell": {"a": 5.744, "c": 4.621}, "sites": [["Mn", "6h", 0.8381, 0.6762, 0.25], ["Sn", "2c", "1/3", "2/3", 0.25]], "relaxed_in": "r²SCAN", "starting_structure": "a measured one from the Crystallography Open Database"}, "values": {"replaces": "Sn", "heat_of_solution_from_its_element_eV": -0.22, "chemical_potential_of_the_replaced_atom_for_that_heat_from_its_element_eV": -0.16, "heat_of_solution_at_saturation_eV": 0.88, "change_of_volume_Å3_per_solute_atom": -6.2}, "ground_state": {"method": "r²SCAN", "program": "dft", "energy_above_hull_meV_per_atom": 17, "magnetic_order": "antiferromagnetic"}, "notes_on_the_results": {"notes": ["Its heat of solution on Sn is −0.22 eV, counted from black As (space group Cmce, not its usual form), so dissolving it gives off heat. That is for the growth of the host that favours the solute most, with a chemical potential, counted from the element at 0 K, of −0.16 eV for Sn, in equilibrium with elemental Mn. It would be −0.21 eV on Sn, 0.08 eV on Mn, 0.18 eV on Mn, 0.34 eV on Mn and 0.56 eV on Mn, in the growth that favours each. At saturation the heat on Sn is 0.88 eV, with chemical potentials, counted from the elements at 0 K, of −1.10 eV for As and −0.15 eV for Sn, in equilibrium with solid Mn₃As from the Materials Project. The higher that is, the less dissolves.", "Relaxing moves the nearest atoms: 12 Mn by 0.04 Å inwards on average. By the cell's stress and the host's bulk modulus, each atom of As would shrink the crystal by 6.2 Å³, or 38% of a mean atom's volume. The As has next to no moment.", "The remaining notes are on the crystal's structure and ground state.", "The crystal lies 17 meV per atom above another structure of this formula, one built by analogy with a form of Ni₃Sn, in space group Pm-3m.", "A non-collinear magnetic order, of which none was calculated, is likely to be lower.", "In its magnetic order, a distortion strains the crystal by up to 0.4% and shifts atoms by up to 0.04 Å, which is averaged out in the structure that is given."]}, "run_times": {"this_property": ["Choice of a supercell: 2 s on 16 vCPUs (Intel Xeon).", "r²SCAN single point, 8 runs (spin-polarised): from 65 s (16 atoms, 756 k-points) to 11 min (64 atoms, 189 k-points) on 16 vCPUs (AMD EPYC), summing to 44 min.", "r²SCAN single point (64 atoms, 189 k-points, spin-polarised): 6.4 min on 32 vCPUs (AMD EPYC).", "r²SCAN relaxation in a fixed cell, 12 runs (64 atoms, 16 k-points, spin-polarised): from 92 s (4 steps) to 3.3 min (7 steps) on 16 vCPUs (AMD EPYC), summing to 26 min.", "Together these used 22 vCPU-hours.", "Its runs, timed or not, include those on the perfect crystal, but not any shared ones behind its elements' energies and its competing phases."]}}